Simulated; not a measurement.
{"formula": "FrAmBr6", "space_group": "R-3m", "property": "electric field gradients and quadrupole couplings", "method": {"name": "r²SCAN+rVV10", "program": "dft", "known_error": "In our tests on 74 crystals, none a known magnet or with a U, 83 quadrupole couplings lay typically 10% from the measured ones, but small ones can be far off, and in four salts with nearly degenerate d orbitals Fe's Mössbauer splittings were mostly 1.6 to 3 times too large."}, "notes": ["The gradients are for atoms at rest. Vzz is the tensor's principal value of largest size. A coupling is the size of eQVzz/h, for the isotope's tabulated quadrupole moment Q (Stone, IAEA, INDC(NDS)-0833, 2021).", "Spin–orbit coupling is left out, which can move the gradients at and beside Am. In our tests it moved some heavy elements' by next to nothing, and Bi's in Bi₂Se₃ by over half.", "We haven't compared a gradient at Fr with measurement, so the known error doesn't cover it.", "The remaining notes are on the crystal's structure and ground state.", "Nearly all the compounds of Am and Fr from which the hull is built are copies of like elements' compounds, so a missing competing phase is likelier than usual.", "A partly filled 5f shell has several states in r²SCAN, and a calculation can end in one that is up to 0.1 eV per atom above the lowest, with another gap and another ranking of the magnetic orders. In our tests against measurement, r²SCAN bound trivalent americium too weakly, by about 0.8 eV for each Am atom, and tetravalent by 0.4. So it can make americium divalent where it really isn't.", "The ground state's moments on americium are the spins alone, without the orbital moments that spin–orbit coupling brings. In trivalent americium, the usual kind, the orbital moment cancels the spin, so americium may really have no moment.", "r²SCAN puts the filled 5f levels of americium too high and the empty ones too low, so the real gap may be much wider than r²SCAN's, as it was by 1.5 to 2 eV in our tests of three dioxides.", "The ground state's two gaps alone don't show whether spin–orbit coupling has inverted the bands.", "r²SCAN+rVV10 can choose the wrong magnetic order, or give one to a crystal that really has none."], "caution": "The crystal's structure or ground state is in some doubt; see the notes after the results.", "values": {"sites": {"Fr": {"Vzz_1e21_V_per_m2": -2.71, "asymmetry": 0.05}, "Am": {"Vzz_1e21_V_per_m2": null}, "Br": {"Vzz_1e21_V_per_m2": 23.4, "asymmetry": 0.12, "Vzz_axis": "towards a neighbouring Am", "isotope": "79Br", "quadrupole_coupling_size_MHz": 175, "highest_NQR_line_MHz": 87.5}}}, "structure": {"cell": {"a": 10.439, "c": 9.413}, "sites": [["Fr", "3a", 0, 0, 0], ["Am", "3b", 0, 0, 0.5], ["Br", "18h", 0.1215, 0.8785, 0.6664]], "relaxed_in": "r²SCAN+rVV10", "starting_structure": "a guess, made by putting other elements into another crystal's structure, with its cell estimated from like compounds, by learned potentials and a fit to DFT's volumes"}, "ground_state": {"method": "r²SCAN+rVV10", "program": "dft", "energy_above_hull_meV_per_atom": 134, "magnetic_order": "antiferromagnetic"}, "notes_on_the_results": {"notes": ["In 10²¹ V/m², Vzz comes out as +1.66 (asymmetry 0.49) at Am. That isn't given as a value, since the f shell may be partly filled, and this calculation can't be relied on for which of its orbitals are filled.", "Among the atoms of Br, Vzz lies along 3 different directions.", "By Löwdin's projections, Br's p orbital along the axis of Vzz holds 1.60 electrons, and the two across it 1.82 each on average. These counts move charge from anions to cations, so they compare only between sites with like neighbours, and to about 0.03 electron. In our tests such counts followed large changes of a gradient, but not always those of about 10%.", "The gradients are those of the magnetic state, whose order, uneven filling of the orbitals or slight distortion can give a site a gradient or an asymmetry that the structure's symmetry forbids. Where it makes a site's atoms differ, the largest is given. Vzz runs from +21.8 to +23.4 at Br. An NQR line leaves out the hyperfine field of that order, which would split it.", "The remaining notes are on the crystal's structure and ground state.", "In its magnetic order, a distortion strains the crystal by up to 0.8% and shifts atoms by up to 0.04 Å, which is averaged out in the structure that is given."]}, "run_times": {"this_property": ["r²SCAN+rVV10 single point with electric field gradients (16 atoms, 72 k-points, spin-polarised): 84 s on 16 vCPUs (Intel Xeon).", "r²SCAN+rVV10 single point (16 atoms, 72 k-points, spin-polarised): 89 s on 16 vCPUs (Intel Xeon).", "Together these used 46 vCPU-minutes."]}}